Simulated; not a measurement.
{"formula": "MgZrNi2Bi2", "space_group": "I-42d", "property": "dielectric response", "method": {"name": "r²SCAN perturbation theory, at 0 K", "program": "dft", "known_error": "In our tests of r²SCAN on salts of Pb or Bi, without spin–orbit coupling, the static permittivity was typically 17% from the measured one and up to 68% (12 crystals), and the electronic permittivity was typically 26% too low where it was over 10 (6 crystals)."}, "notes": ["The indices and the reflectance, at normal incidence, hold well below the gap and above the vibrations, and the polarisability is by Clausius and Mossotti's relation. A single permittivity is a mean over directions, and the single index and the reflectance follow from the mean electronic permittivity. The principal indices are listed lowest first, and the birefringence is their spread.", "Tensors have x along a and y in the plane of a and b, and a Born tensor is that of the atom at its site's listed position, with a row for each direction of the field.", "The listed frequencies are harmonic, at Γ and transverse, with each degenerate set given once. Stability away from Γ wasn't calculated.", "The static permittivity is for a cell that keeps its shape, so it leaves out any part from a piezoelectric strain.", "The remaining notes are on the crystal's structure and ground state.", "Without spin–orbit coupling, the gap in r²SCAN of a compound of Pb, Bi or Po can be far wider than the real one, as it is in PbTe and Bi₂Te₃."], "caution": "Some of these results are doubtful; see the notes after them.", "structure": {"cell": {"a": 6.218, "c": 12.434}, "sites": [["Mg", "4a", 0, 0, 0], ["Zr", "4b", 0, 0, 0.5], ["Ni", "8d", 0.2651, 0.25, 0.125], ["Bi", "8c", 0, 0, 0.2447]], "relaxed_in": "r²SCAN", "starting_structure": "a calculated one from the Open Quantum Materials Database"}, "values": {"static_permittivity": 30.3, "electronic_permittivity": 24.7, "ionic_permittivity": 5.56, "refractive_index": 4.97, "principal_refractive_indices": [4.959, 4.975, 4.975], "birefringence": 0.016, "reflectance_below_the_gap": 0.442, "electronic_polarisability_Å3_per_formula_unit": 25.5, "static_permittivity_tensor": [[30.4, 0, 0], [0, 30.4, 0], [0, 0, 30.1]], "electronic_permittivity_tensor": [[24.8, 0, 0], [0, 24.8, 0], [0, 0, 24.6]], "born_charges_e": [{"site": "Mg", "mean": 2.43, "tensor": [[2.43, 0.05, 0], [-0.05, 2.43, 0], [0, 0, 2.43]]}, {"site": "Zr", "mean": 2.0, "tensor": [[2.08, -0.2, 0], [0.2, 2.08, 0], [0, 0, 1.83]]}, {"site": "Ni", "mean": -2.76, "tensor": [[-2.79, 0, 0], [0, -2.8, 0.38], [0, 1.01, -2.68]]}, {"site": "Bi", "mean": 0.55, "tensor": [[0.53, -0.31, 0], [-0.22, 0.55, 0], [0, 0, 0.55]]}], "infrared_active_frequencies_cm-1": [76, 82, 88, 155, 156, 162, 176, 181, 201, 205, 212, 215, 220, 228], "permittivity_that_each_adds": [0.03, 0.22, 0.0, 0.28, 0.13, 0.05, 0.06, 0.22, 0.52, 0.8, 1.16, 0.94, 0.34, 0.8], "other_optical_frequencies_cm-1": [84, 101, 102, 168, 195, 196, 197, 199, 233], "highest_polar_longitudinal_frequency_cm-1": 242}, "ground_state": {"method": "r²SCAN", "program": "dft", "energy_above_hull_meV_per_atom": 0, "magnetic_order": "none"}, "notes_on_the_results": {"notes": ["The k-mesh may be coarse for the vibrations. It wasn't refined further, since a small error in their forces would change the static permittivity by under 4%.", "The least direct gap is only 0.31 eV in r²SCAN, whose gaps are usually too narrow, and spin–orbit coupling is left out, so the electronic permittivity and the figures that follow from it may be far off.", "Of the 5.56 that the ions add to the mean permittivity, 1.16 comes from the vibration at 212 cm⁻¹ (kinetic energy 46% Zr and 40% Ni), 0.94 from that at 215 cm⁻¹ (80% Mg and 11% Bi) and 0.80 from that at 228 cm⁻¹ (87% Mg). The lowest vibration that adds 0.1 or more is at 82 cm⁻¹ (83% Bi and 10% Zr), and adds 0.22. The polar vibrations' mean frequency, weighted by what each adds and taken over inverse squares, is 185 cm⁻¹.", "The lowest optical vibration's kinetic energy is 89% Bi, and the highest one's 88% Mg."]}, "run_times": {"this_property": ["r²SCAN DFPT Γ-point phonons, permittivity and Born charges with their ground state (12 atoms, 144 k-points, 10×10×10 k-mesh for the density and further k-points of its own for the field's response): 2.4 min on 16 vCPUs (Intel Xeon)."]}}